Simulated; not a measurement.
{"reaction": "Ni(EtCp)2 + HF → Ni(EtCp)F + EtCpH", "what": "Exchange of EtCp in bis(ethylcyclopentadienyl)nickel with HF, in the gas", "ligands": {"EtCp": "ethylcyclopentadienyl"}, "about": "Each species is calculated as one uncharged molecule in vacuum, in its lowest form found, whatever its form in a real solid, liquid or vapour. Molecules are chosen to fill series, and some have never been made.", "series": ["Exchange of EtCp in M(EtCp)2 with HF, in the gas", "Exchange of X in NiX2 with HF, in the gas", "Exchange of EtCp in Ni(EtCp)2 with a co-reactant, in the gas"], "method": {"program": "The DFT code, in Gaussian basis sets, with all electrons and scalar relativity (X2C).", "structures": "Shapes, conformers and spins were searched with the learned potential OrbMol-v2. The lowest few of each spin were then relaxed in PBE0-D3(BJ), which also gave the harmonic vibrations. That used x2c-TZVPPall on C and H, and the energies' basis on other atoms.", "energies": "Single points on those structures, each with a search for lower electronic states, in x2c-TZVPPall (quadruple zeta from K on) with added diffuse functions, and with no counterpoise correction. Open shells are unrestricted, and so is a singlet where that lowers it. Each species has the spin that is lowest in ωB97M-V, which is the main method. ωB97M(2) is a double hybrid. Its second-order term can fail badly for a partly filled d shell, above all in the first row.", "thermal_terms": "An ideal gas at 1 bar, of rigid rotors with PBE0-D3(BJ)'s unscaled harmonic vibrations. The entropy of modes under about 100 cm⁻¹ is damped by Grimme's formula. Only one conformer counts, so entropies and free energies of floppy molecules are rough. All the methods share these terms, and the spin–orbit shift.", "charges_and_bond_orders": "Intrinsic charges and spin populations come from the DFT code's own form of intrinsic atomic orbitals, and bond orders are Wiberg–Mayer indices in similar orbitals.", "spin_orbit_coupling": "Only degenerate radicals' first-order lowering is counted, from their PBE0 orbitals, or for a free atom from the DFT code's built-in PBE atom."}, "check_against_measurements": "This reaction counts as unchecked, as the check had too few cases like it. On 30 measured exchange enthalpies (nearly all the mean, per ligand, of replacing all of a centre's halides, methyls or hydrides with HF or water), ωB97M-V is off by a mean of 5 kJ/mol (11%), and passes the marks that were set beforehand.", "check_of_the_search": "Of 139 random reactions that were searched again, with 2.5 times the effort and other random starts, 0 of 263 species and 2 of 32 saddles came out over 4 kJ/mol lower. The largest fall in a barrier was 41 kJ/mol (13%). The reaction enthalpies moved by a mean of 0.1 kJ/mol (0.04%). That leaves out 1 whose repeat hadn't ended.", "doubts": ["Some of these results are doubtful; see the notes after them."], "products_less_reactants": {"enthalpy_at_298_K_kJ_per_mol": {"ωB97M-V": 57.1, "PBE0-D3(BJ)": 58.7, "r²SCAN-D4": 62.4, "ωB97M(2)": 93.3}, "agreement": "The 4 values agree on its sign. They span 36 kJ/mol, or 63% of ωB97M-V's.", "its_parts_kJ_per_mol": {"ωB97M-V electronic energy": 55.8, "spin–orbit shift": 0.0, "PBE0-D3(BJ) zero-point energy": 5.0, "heating to 298 K": -3.7}, "PBE0-D3(BJ)_entropy_at_298_K_J_per_mol_K": 58, "ωB97M-V_Gibbs_energy_at_1_bar_kJ_per_mol": {"298 K": 40, "500 K": 28, "700 K": 18}, "D3(BJ)_dispersion's_part_of_PBE0's_value_kJ_per_mol": 20.1}, "barrier": {"path": "One step, in the reactant's spin, in which one molecule of the co-reactant binds to the centre, and passes a hydrogen to the leaving ligand's donor atom. No other mechanism was searched, and one may be faster. Any complex of the two reactants isn't calculated here. Where a Lewis acid meets a base such as NH3 or H2O, the barrier from their complex can be higher by 100 kJ/mol or more.", "search": "It's the lowest found in 40 tries with the learned potential OrbMol-v2, refined in PBE0-D3(BJ). Only the potential's own saddle, which lies close by, was followed downhill to both sides.", "check_against_measurements": "This kind of step is unchecked, as the check had no such case. A check on 9 measured activation energies (of β-hydride elimination from alkyls of B, Al and Ga, and of the decay of SiH4, Si2H6 and GeH4) missed its marks, as only 5 gave a saddle in PBE0. With ωB97M-V added for such saddles, 9 of the same cases give one, and ωB97M-V is off by a mean of 10 kJ/mol (6.3%), and most on Si2H6, whose saddle lies under its products. Its changes between like molecules are 83% off, and too few are clear for a verdict.", "notes": ["In enthalpy the saddle lies below the separate products, so parting those takes more than this barrier."], "from_the_separate_reactants_to_the_saddle_without_tunnelling": {"enthalpy_at_298_K_kJ_per_mol": {"ωB97M-V": 54.0, "PBE0-D3(BJ)": 47.5, "r²SCAN-D4": 35.5, "ωB97M(2)": 90.7}, "agreement": "The 4 values agree on its sign. They span 55 kJ/mol, or 102% of ωB97M-V's.", "its_parts_kJ_per_mol": {"ωB97M-V electronic energy": 62.6, "spin–orbit shift": 0.0, "PBE0-D3(BJ) zero-point energy": -4.2, "heating to 298 K": -4.4}, "PBE0-D3(BJ)_entropy_at_298_K_J_per_mol_K": -142, "ωB97M-V_Gibbs_energy_at_1_bar_kJ_per_mol": {"298 K": 96, "500 K": 126, "700 K": 157}, "D3(BJ)_dispersion's_part_of_PBE0's_value_kJ_per_mol": -6.9}, "saddle_in_PBE0-D3(BJ)": {"imaginary_wavenumber_cm⁻¹": 788, "breaking": [{"bond": "F–H", "length_Å": 1.255, "order": 0.3}, {"bond": "Ni–C", "length_Å": 3.077, "order": 0.0}], "forming": [{"bond": "C–H", "length_Å": 1.303, "order": 0.46}, {"bond": "Ni–F", "length_Å": 1.969, "order": 0.23}], "moving_hydrogen's_intrinsic_charge_e": 0.35, "centre's_intrinsic_charge_e": 1.22, "atoms_Å": "Ni 0.000 0.000 0.000; C 0.746 2.971 0.293; C 1.864 2.056 0.340; C 2.876 2.013 1.432; C 3.757 0.777 1.431; C 1.747 1.192 -0.739; C 0.615 1.606 -1.541; C 0.048 2.711 -0.943; H 0.740 3.928 0.801; H 2.354 2.096 2.391; H 3.500 2.913 1.364; H 4.331 0.698 0.506; H 3.156 -0.129 1.533; H 4.466 0.806 2.259; H 2.447 0.413 -1.000; H 0.314 1.164 -2.480; H -0.830 3.239 -1.285; C -1.529 -1.530 0.134; C -0.486 -1.853 1.041; C -0.615 -1.948 2.526; C 0.598 -1.439 3.288; C 0.689 -2.046 0.268; C 0.367 -1.866 -1.102; C -1.004 -1.541 -1.182; H -2.544 -1.289 0.412; H -1.500 -1.386 2.832; H -0.805 -2.993 2.797; H 0.772 -0.386 3.061; H 1.499 -2.000 3.032; H 0.448 -1.536 4.365; H 1.667 -2.284 0.657; H 1.056 -1.935 -1.930; H -1.551 -1.312 -2.084; F -0.613 1.183 1.449; H -0.012 2.195 1.015"}}, "rates": {"method": "Transition-state theory for this one path, with no tunnelling or recrossing, for a free precursor molecule in 100 Pa of the co-reactant. It's capped where the step or its reverse would outrun the collisions of hard spheres 5 Å across. Where the two bind by over about 90 kJ/mol, most of the precursor can be held as their complex, and reacts more slowly than this. It's the forward rate alone, in the high-pressure limit, so a small molecule at a reactor's pressure can be far slower, and a surface far faster. The rates aren't checked against measurements, and an error of 10 kJ/mol changes one 8-fold at 300 °C. The methods share their entropies, whose error can be tenfold too, and isn't in the spread.", "200 °C": {"log10_of_the_rate_per_s": {"ωB97M-V": -3.5, "PBE0-D3(BJ)": -2.8, "r²SCAN-D4": -1.5, "ωB97M(2)": -7.6}, "spread_across_methods_in_powers_of_ten": 6.1, "in_ωB97M-V": {"set_by": "the saddle", "ΔH_kJ_per_mol": 53, "log10_of_the_prefactor_of_exp(−ΔH/RT)_per_s": 2.4}}, "300 °C": {"log10_of_the_rate_per_s": {"ωB97M-V": -2.4, "PBE0-D3(BJ)": -1.9, "r²SCAN-D4": -0.8, "ωB97M(2)": -5.8}, "spread_across_methods_in_powers_of_ten": 5.0, "in_ωB97M-V": {"set_by": "the saddle", "ΔH_kJ_per_mol": 53, "log10_of_the_prefactor_of_exp(−ΔH/RT)_per_s": 2.4}}, "400 °C": {"log10_of_the_rate_per_s": {"ωB97M-V": -1.7, "PBE0-D3(BJ)": -1.2, "r²SCAN-D4": -0.3, "ωB97M(2)": -4.5}, "spread_across_methods_in_powers_of_ten": 4.3, "in_ωB97M-V": {"set_by": "the saddle", "ΔH_kJ_per_mol": 53, "log10_of_the_prefactor_of_exp(−ΔH/RT)_per_s": 2.4}}}, "species": [{"species": "Ni(EtCp)2", "name": "bis(ethylcyclopentadienyl)nickel", "formula": "C14H18Ni", "spin": "triplet", "⟨S²⟩_in_ωB97M-V": 2.011, "spins_tried": ["singlet", "triplet"], "electronic_energies_of_other_low_spins_over_this_one_kJ_per_mol": {"broken-symmetry singlet (a mixture of spins, with ⟨S²⟩ = 1.01 in ωB97M-V)": {"ωB97M-V": 42.2, "PBE0-D3(BJ)": 38.6, "r²SCAN-D4": 32.8, "ωB97M(2)": 23.2}}, "starts_relaxed": {"by the learned potential": 98, "by DFT, until clearly higher": 4}, "in_PBE0-D3(BJ)": {"bonds_to_the_centre": [{"ligand": "EtCp", "count": 2, "binds": "by 5 of its 5 possible donor atoms", "distances_Å": {"Ni–C": [2.176, 2.177, 2.18, 2.181, 2.189]}, "sum_of_those_bonds'_orders": 0.89, "ligand's_intrinsic_charge_e": -0.58}], "angles_degrees": {"EtCp–Ni–EtCp": [179]}, "centre's_charge_e": {"intrinsic": 1.15, "Bader": 0.84}, "centre's_intrinsic_spin_population": 1.31, "dipole_moment_D": 0.51, "highest_filled_level_eV": -5.02, "orbital_gap_eV": 4.19, "zero_point_energy_kJ_per_mol": 735.7, "entropy_at_298_K_J_per_mol_K": 525, "strongest_harmonic_infrared_bands_[cm⁻¹,km/mol]": [[786, 96], [801, 74], [3028, 60], [3052, 45], [3127, 114]], "atoms_Å": "Ni 0.000 0.000 0.000; C 0.146 1.900 1.051; C 1.438 1.544 0.581; C 2.647 1.324 1.432; C 3.689 0.407 0.813; C 1.361 1.480 -0.835; C 0.038 1.799 -1.231; C -0.714 2.060 -0.063; H -0.132 2.020 2.088; H 2.331 0.922 2.399; H 3.107 2.294 1.650; H 4.084 0.822 -0.116; H 3.262 -0.571 0.584; H 4.531 0.261 1.491; H 2.169 1.215 -1.499; H -0.333 1.815 -2.244; H -1.763 2.311 -0.025; C -1.613 -1.451 0.119; C -0.801 -1.593 1.275; C -1.258 -1.426 2.689; C -0.153 -1.067 3.667; C 0.497 -1.956 0.829; C 0.481 -2.044 -0.586; C -0.826 -1.732 -1.025; H -2.653 -1.164 0.119; H -2.041 -0.663 2.719; H -1.737 -2.356 3.016; H 0.339 -0.137 3.376; H 0.610 -1.846 3.711; H -0.550 -0.940 4.675; H 1.356 -2.124 1.460; H 1.324 -2.283 -1.215; H -1.159 -1.691 -2.051"}}, {"species": "HF", "name": "hydrogen fluoride", "formula": "HF", "smiles": "F", "spin": "singlet"}, {"species": "Ni(EtCp)F", "name": "(ethylcyclopentadienyl)fluoronickel", "formula": "C7H9FNi", "spin": "triplet", "⟨S²⟩_in_ωB97M-V": 2.008, "spins_tried": ["singlet", "triplet"], "electronic_energies_of_other_low_spins_over_this_one_kJ_per_mol": {"broken-symmetry singlet (a mixture of spins, with ⟨S²⟩ = 1.00 in ωB97M-V)": {"ωB97M-V": 52.0, "PBE0-D3(BJ)": 47.4, "r²SCAN-D4": 40.2, "ωB97M(2)": 35.9}}, "starts_relaxed": {"by the learned potential": 38, "by DFT, until clearly higher": 4}, "in_PBE0-D3(BJ)": {"bonds_to_the_centre": [{"ligand": "EtCp", "count": 1, "binds": "by 5 of its 5 possible donor atoms", "distances_Å": {"Ni–C": [2.128, 2.128, 2.132, 2.133, 2.152]}, "sum_of_those_bonds'_orders": 1.04, "ligand's_intrinsic_charge_e": -0.52}, {"ligand": "F", "count": 1, "distances_Å": {"Ni–F": 1.75}, "bond_order": 0.51, "relaxed_force_constant_N_per_m": 357, "ligand's_intrinsic_charge_e": -0.71}], "angles_degrees": {"EtCp–Ni–F": [172]}, "centre's_charge_e": {"intrinsic": 1.23, "Bader": 1.02}, "centre's_intrinsic_spin_population": 1.49, "dipole_moment_D": 3.58, "highest_filled_level_eV": -6.63, "orbital_gap_eV": 4.54, "zero_point_energy_kJ_per_mol": 373.3, "entropy_at_298_K_J_per_mol_K": 417, "strongest_harmonic_infrared_bands_[cm⁻¹,km/mol]": [[657, 99], [824, 83], [877, 19], [3037, 20], [3129, 51]], "atoms_Å": "Ni 0.000 0.000 0.000; C -0.783 -1.883 0.624; C -1.370 -1.539 -0.624; C -1.275 -2.305 -1.903; C 0.117 -2.839 -2.206; C -2.064 -0.315 -0.431; C -1.916 0.086 0.921; C -1.123 -0.887 1.575; H -0.161 -2.744 0.813; H -1.610 -1.661 -2.720; H -1.985 -3.138 -1.863; H 0.841 -2.024 -2.274; H 0.460 -3.524 -1.428; H 0.126 -3.383 -3.151; H -2.593 0.228 -1.199; H -2.312 0.986 1.365; H -0.806 -0.860 2.606; F 1.453 0.755 -0.619"}}, {"species": "EtCpH", "name": "1-ethylcyclopentadiene", "formula": "C7H10", "smiles": "CCC1=CC=CC1", "spin": "singlet"}], "notes_on_the_results": {"doubts": ["The barrier by ωB97M(2) lies 37 kJ/mol outside the range of ωB97M-V, PBE0-D3(BJ) and r²SCAN-D4. Either side may be wrong, as where one determinant describes a species badly."]}, "run_times": ["search over shapes, conformers and spins, with the learned potential OrbMol-v2, 4 runs (2 to 33 atoms): 10 to 812 s each on 4 vCPUs (AMD EPYC).", "PBE0-D3(BJ) relaxations and vibrations, in the DFT code (33 atoms): 2,070 s on 16 vCPUs (AMD EPYC).", "single points in four functionals, with PBE0's charges and bond orders, in the DFT code, 3 runs (33 to 35 atoms): 392 to 752 s each on 16 vCPUs (AMD EPYC).", "PBE0-D3(BJ) relaxations and vibrations, in the DFT code (2 atoms): 4 s on 4 vCPUs (AMD EPYC).", "single points in four functionals, with PBE0's charges and bond orders, in the DFT code (2 atoms): 9 s on 4 vCPUs (AMD EPYC).", "PBE0-D3(BJ) relaxations and vibrations, in the DFT code, 2 runs (17 to 18 atoms): 26 to 1,792 s each on 8 vCPUs (AMD EPYC).", "single points in four functionals, with PBE0's charges and bond orders, in the DFT code, 3 runs (17 to 18 atoms): 40 to 692 s each on 8 vCPUs (AMD EPYC).", "search for the saddle point, with the learned potential OrbMol-v2 (35 atoms): 1,794 s on 4 vCPUs (AMD EPYC).", "PBE0-D3(BJ) saddle search and vibrations, in the DFT code (35 atoms): 1,200 s on 16 vCPUs (Intel Xeon)."]}